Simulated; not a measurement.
{"series": "Crystals in Pnma with 4 P, 4 Ta and 4 X in the primitive cell: Hall coefficients", "what_changes": "the element X, and at times its site or the structure's type", "about": "These values are gathered from the members' own records, and the series may have further members that aren't given here. A pair of members is compared in the methods that have both. The methods disagree on it if two put it in opposite orders, each by more than any stated margin, and it's otherwise too close to tell if one is within that margin. Signs are counted likewise. A percentage is null where the mean size is within the margin. Agreement between methods doesn't show that they're right.", "quantities": [{"quantity": "the mean weak-field Hall coefficient at 295 K, for equal mean free paths, in 1e-10 m³/C", "methods_and_checks": ["Plane-wave PAW DFT, on perfect crystals at zero pressure, some of which may really be disordered, or stable only at another pressure or temperature. The main method is r²SCAN. Every method takes the main one's 0 K lattice. The transport is semiclassical, and the scattering isn't calculated: all states are assumed to have equal paths. The mean is a third of the Hall tensor's trace, and is negative for electrons. Our Hall coefficients missed their lab check, which was fixed beforehand for equal paths. In 15 nonmagnetic compounds at room temperature, two of them silicides and none an aluminide, the main method's differed from the measured ones by a median 59%, with one sign wrong, and 5 of 14 elements' signs were wrong too. For equal times the compounds' differed by 57%, with no sign wrong. With the phonons' own scattering they differed by 39%, with no sign wrong, in the 14 that gave a value. Most of the measurements are of films or were read off figures, and three doubtful ones were left out. Other studies of three of our worst misses, which we looked for only afterwards, differ from those used by up to tenfold and lie nearer to ours, so these figures may overstate our errors up to twofold."], "members": [{"member": "TaFeP (Pnma)", "note": "In r²SCAN its bands' parts of the mean Hall coefficient for equal paths nearly cancel, so unequal scattering could change even its sign.", "r²SCAN": -3.19, "PBEsol": -3.67, "LAK": -2.37, "HSE06": -1.79, "r²SCAN with spin–orbit coupling": -3.09}, {"member": "TaNiP (Pnma)", "note": "In r²SCAN its bands' parts of the mean Hall coefficient for equal paths nearly cancel, so unequal scattering could change even its sign.", "r²SCAN": 13.1, "PBEsol": 9.58, "LAK": 15.4, "HSE06": 17.0, "r²SCAN with spin–orbit coupling": 20.2}, {"member": "TaRuP (Pnma)", "note": "For a field along at least one axis, the Hall coefficient's sign depends on the scattering. In r²SCAN its bands' parts of the mean Hall coefficient for equal paths nearly cancel, so unequal scattering could change even its sign. In r²SCAN its ρλ differs 2-fold between directions, so a polycrystal's Hall coefficient can lie far from this mean.", "r²SCAN": -0.472, "PBEsol": -0.341, "LAK": -1.0, "HSE06": -1.67, "r²SCAN with spin–orbit coupling": 0.057}, {"member": "TaRhP (Pnma)", "note": "In HSE06 the program warned of a possible lower state, with a gap or unpaired spins, though true metals can get that warning too. None was searched for.", "r²SCAN": -3.03, "PBEsol": -2.96, "LAK": -3.1, "HSE06": -3.43, "r²SCAN with spin–orbit coupling": -3.2}], "agreement": {"margin": 0.05, "all methods": {"on_each_member's_sign": {"agree": 3, "disagree": 1}, "on_each_pair's_order": {"agree": 5, "disagree": 1}}, "PBEsol against r²SCAN": {"on_each_member's_sign": {"agree": 4, "disagree": 0}, "on_each_pair's_order": {"agree": 6, "disagree": 0}, "mean_difference": -0.95, "mean_absolute_difference_as_percent_of_the_mean_size": 21.2, "mean_absolute_difference_in_changes_between_members_as_percent_of_their_mean_size": 22.4}, "LAK against r²SCAN": {"on_each_member's_sign": {"agree": 4, "disagree": 0}, "on_each_pair's_order": {"agree": 5, "disagree": 1}, "mean_difference": 0.631, "mean_absolute_difference_as_percent_of_the_mean_size": 18.8, "mean_absolute_difference_in_changes_between_members_as_percent_of_their_mean_size": 18.2}, "HSE06 against r²SCAN": {"on_each_member's_sign": {"agree": 4, "disagree": 0}, "on_each_pair's_order": {"agree": 5, "disagree": 1}, "mean_difference": 0.925, "mean_absolute_difference_as_percent_of_the_mean_size": 34.9, "mean_absolute_difference_in_changes_between_members_as_percent_of_their_mean_size": 33.2}, "r²SCAN with spin–orbit coupling against r²SCAN": {"on_each_member's_sign": {"agree": 3, "disagree": 1}, "on_each_pair's_order": {"agree": 5, "disagree": 1}, "mean_difference": 1.89, "mean_absolute_difference_as_percent_of_the_mean_size": 39.9, "mean_absolute_difference_in_changes_between_members_as_percent_of_their_mean_size": 43.2}}}, {"quantity": "the mean weak-field Hall coefficient at 295 K, for equal relaxation times, in 1e-10 m³/C", "methods_and_checks": ["Plane-wave PAW DFT, on perfect crystals at zero pressure, some of which may really be disordered, or stable only at another pressure or temperature. The main method is r²SCAN. Every method takes the main one's 0 K lattice. The transport is semiclassical, and the scattering isn't calculated: all states are assumed to have equal times. The mean is a third of the Hall tensor's trace, and is negative for electrons. Our Hall coefficients missed their lab check, which was fixed beforehand for equal paths. In 15 nonmagnetic compounds at room temperature, two of them silicides and none an aluminide, the main method's differed from the measured ones by a median 59%, with one sign wrong, and 5 of 14 elements' signs were wrong too. For equal times the compounds' differed by 57%, with no sign wrong. With the phonons' own scattering they differed by 39%, with no sign wrong, in the 14 that gave a value. Most of the measurements are of films or were read off figures, and three doubtful ones were left out. Other studies of three of our worst misses, which we looked for only afterwards, differ from those used by up to tenfold and lie nearer to ours, so these figures may overstate our errors up to twofold."], "members": [{"member": "TaFeP (Pnma)", "note": "In r²SCAN its bands' parts of the mean Hall coefficient for equal paths nearly cancel, so unequal scattering could change even its sign.", "r²SCAN": -6.64, "PBEsol": -8.17, "LAK": -5.24, "HSE06": -2.92, "r²SCAN with spin–orbit coupling": -6.88}, {"member": "TaNiP (Pnma)", "note": "In r²SCAN its bands' parts of the mean Hall coefficient for equal paths nearly cancel, so unequal scattering could change even its sign.", "r²SCAN": 6.05, "PBEsol": 4.88, "LAK": 7.97, "HSE06": 7.09, "r²SCAN with spin–orbit coupling": -12.7}, {"member": "TaRuP (Pnma)", "note": "For a field along at least one axis, the Hall coefficient's sign depends on the scattering. In r²SCAN its bands' parts of the mean Hall coefficient for equal paths nearly cancel, so unequal scattering could change even its sign. In r²SCAN its ρλ differs 2-fold between directions, so a polycrystal's Hall coefficient can lie far from this mean.", "r²SCAN": -7.84, "PBEsol": -7.8, "LAK": -8.29, "HSE06": -8.74, "r²SCAN with spin–orbit coupling": -8.42}, {"member": "TaRhP (Pnma)", "note": "In HSE06 the program warned of a possible lower state, with a gap or unpaired spins, though true metals can get that warning too. None was searched for.", "r²SCAN": -1.65, "PBEsol": -1.75, "LAK": -1.7, "HSE06": -1.61, "r²SCAN with spin–orbit coupling": -1.31}], "agreement": {"margin": 0.05, "all methods": {"on_each_member's_sign": {"agree": 3, "disagree": 1}, "on_each_pair's_order": {"agree": 2, "disagree": 4}}, "PBEsol against r²SCAN": {"on_each_member's_sign": {"agree": 4, "disagree": 0}, "on_each_pair's_order": {"agree": 5, "disagree": 1}, "mean_difference": -0.69, "mean_absolute_difference_as_percent_of_the_mean_size": 12.8, "mean_absolute_difference_in_changes_between_members_as_percent_of_their_mean_size": 12.4}, "LAK against r²SCAN": {"on_each_member's_sign": {"agree": 4, "disagree": 0}, "on_each_pair's_order": {"agree": 6, "disagree": 0}, "mean_difference": 0.705, "mean_absolute_difference_as_percent_of_the_mean_size": 17.2, "mean_absolute_difference_in_changes_between_members_as_percent_of_their_mean_size": 18.3}, "HSE06 against r²SCAN": {"on_each_member's_sign": {"agree": 4, "disagree": 0}, "on_each_pair's_order": {"agree": 6, "disagree": 0}, "mean_difference": 0.975, "mean_absolute_difference_as_percent_of_the_mean_size": 25.7, "mean_absolute_difference_in_changes_between_members_as_percent_of_their_mean_size": 31.8}, "r²SCAN with spin–orbit coupling against r²SCAN": {"on_each_member's_sign": {"agree": 3, "disagree": 1}, "on_each_pair's_order": {"agree": 3, "disagree": 3}, "mean_difference": -4.81, "mean_absolute_difference_as_percent_of_the_mean_size": 89.8, "mean_absolute_difference_in_changes_between_members_as_percent_of_their_mean_size": 123.5}}}, {"quantity": "the transverse magnetoresistance at 295 K, in 10 T and for a path of 10 nm, in %", "methods_and_checks": ["Plane-wave PAW DFT, on perfect crystals at zero pressure, some of which may really be disordered, or stable only at another pressure or temperature. The main method is r²SCAN. Every method takes the main one's 0 K lattice. The transport is semiclassical, and the scattering isn't calculated: all states are assumed to have equal paths. It's a mean over three axes at right angles, and has no lab check."], "members": [{"member": "TaFeP (Pnma)", "r²SCAN": 1.4, "PBEsol": 1.6, "LAK": 1.3, "HSE06": 1.1, "r²SCAN with spin–orbit coupling": 1.5}, {"member": "TaNiP (Pnma)", "r²SCAN": 7.1, "PBEsol": 6.7, "LAK": 6.9, "HSE06": 7.8, "r²SCAN with spin–orbit coupling": 6.5}, {"member": "TaRuP (Pnma)", "r²SCAN": 1.7, "PBEsol": 1.7, "LAK": 1.6, "HSE06": 1.5, "r²SCAN with spin–orbit coupling": 1.6}, {"member": "TaRhP (Pnma)", "note": "In HSE06 the program warned of a possible lower state, with a gap or unpaired spins, though true metals can get that warning too. None was searched for.", "r²SCAN": 2.2, "PBEsol": 2.2, "LAK": 2.2, "HSE06": 2.2, "r²SCAN with spin–orbit coupling": 3.2}], "agreement": {"margin": 0.01, "all methods": {"on_each_member's_sign": {"agree": 4, "disagree": 0}, "on_each_pair's_order": {"agree": 6, "disagree": 0}}, "PBEsol against r²SCAN": {"on_each_member's_sign": {"agree": 4, "disagree": 0}, "on_each_pair's_order": {"agree": 6, "disagree": 0}, "mean_difference": -0.05, "mean_absolute_difference_as_percent_of_the_mean_size": 4.8, "mean_absolute_difference_in_changes_between_members_as_percent_of_their_mean_size": 10.2}, "LAK against r²SCAN": {"on_each_member's_sign": {"agree": 4, "disagree": 0}, "on_each_pair's_order": {"agree": 6, "disagree": 0}, "mean_difference": -0.1, "mean_absolute_difference_as_percent_of_the_mean_size": 3.2, "mean_absolute_difference_in_changes_between_members_as_percent_of_their_mean_size": 3.4}, "HSE06 against r²SCAN": {"on_each_member's_sign": {"agree": 4, "disagree": 0}, "on_each_pair's_order": {"agree": 6, "disagree": 0}, "mean_difference": 0.05, "mean_absolute_difference_as_percent_of_the_mean_size": 9.7, "mean_absolute_difference_in_changes_between_members_as_percent_of_their_mean_size": 18.2}, "r²SCAN with spin–orbit coupling against r²SCAN": {"on_each_member's_sign": {"agree": 4, "disagree": 0}, "on_each_pair's_order": {"agree": 6, "disagree": 0}, "mean_difference": 0.1, "mean_absolute_difference_as_percent_of_the_mean_size": 14.5, "mean_absolute_difference_in_changes_between_members_as_percent_of_their_mean_size": 28.4}}}]}